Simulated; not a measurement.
{"material": "Al(111) on Zr-ended ZrB₂(0001) (aluminium diboride structure)", "family": "metal films on borides", "design": {"metal": "Al(111)", "substrate": "ZrB2(0001):Zr"}, "interface": "Al(111) on Zr-ended ZrB₂(0001) (aluminium diboride structure)", "metal_structure": "fcc", "model": "A clean film on a clean face, at 0 K. It is strained to a common cell with at least six of its atoms to a layer, and never to a smaller one or a multiple of that, even where the two lattices match, so it usually meets the face at many different sites. The work of adhesion is the work to part them, or twice the metal's surface energy if that is less. The contact angle follows from it by the Young–Dupré equation.", "method": "r²SCAN+rVV10 with PAW at 450 eV, in the DFT code. The learned potential PET-MAD searched for the face's reconstruction and the film's placing, and DFT relaxed the lowest that it found, with the ceramic's lower half held and the film's outer layers rigid. There is no dipole correction. Each material's crystal and surface energy, and an insulator's band edges, were calculated once beforehand, and aren't among this design's timed runs.", "check_against_measurements": {"summary": "The work of adhesion was compared with published wetting, mostly read at second hand (Samsonov 1973, Passerone 2006 and 2007, and others). Nearly all is of liquid drops, whose works were divided by 0.78, the median ratio of the liquids' measured tensions to the calculated surface energies. On 18 pairs, changes were 1.21 J/m² off, against 1.36 for predicting none. All 18 were calculated to wet fully, though 13 were measured at over 90°, perhaps on oxidised faces. Each value is then twice the metal's surface energy, whatever the substrate. With one disputed pair, Cu on TiB₂, the method is no better than predicting no change. The height is unchecked. Those pairs are all on TiB₂, ZrB₂ and HfB₂, so the other borides are unchecked, as are films of Sb, Bi and compounds.", "properties": {"work of adhesion": {"bar": "missed, with an error in a change of 1.21 J/m² where at most 0.45 was allowed, and 55% of signs right where 80% were needed", "least_change_taken_as_resolved": "1.3 J/m²"}}}, "work_of_adhesion_J_per_m2": 2.06, "work_to_part_J_per_m2": 3.61, "work_to_part_before_sides_relax_J_per_m2": 3.83, "work_to_part_by_PET_MAD_J_per_m2": 3.31, "contact_angle_degrees": 0, "metal_surface_energy_J_per_m2": 1.03, "ceramic_surface_energy_mean_of_both_faces_J_per_m2": 4.35, "first_layer_above_highest_ceramic_atom_angstrom": 2.4, "first_layer_to_nearest_ceramic_atom": {"Al–B": {"least_angstrom": 4.13, "mean_angstrom": 4.32}, "Al–Zr": {"least_angstrom": 2.79, "mean_angstrom": 2.86}}, "area_angstrom2": 60.7, "film_principal_strains": [-0.0108, -0.0108], "angle_as_laid_between_film_shortest_in_plane_bond_and_face_shortest_repeat_degrees": 19.1, "k_mesh": [4, 4, 1], "structure_relaxed_by_PET_MAD": {"cell_angstrom": [[-6.328, -5.48, 0.0], [1.582, -8.22, 0.0], [0.0, 0.0, 29.222]], "elements": ["B", "B", "B", "B", "B", "B", "B", "B", "B", "B", "B", "B", "B", "B", "Zr", "Zr", "Zr", "Zr", "Zr", "Zr", "Zr", "B", "B", "B", "B", "B", "B", "B", "B", "B", "B", "B", "B", "B", "B", "Zr", "Zr", "Zr", "Zr", "Zr", "Zr", "Zr", "B", "B", "B", "B", "B", "B", "B", "B", "B", "B", "B", "B", "B", "B", "Zr", "Zr", "Zr", "Zr", "Zr", "Zr", "Zr", "Al", "Al", "Al", "Al", "Al", "Al", "Al", "Al", "Al", "Al", "Al", "Al", "Al", "Al", "Al", "Al", "Al", "Al", "Al", "Al", "Al", "Al", "Al", "Al", "Al", "Al", "Al", "Al", "Al", "Al", "Al", "Al", "Al", "Al", "Al", "Al"], "positions_angstrom": [[-3.163, -9.134, 5.5], [-4.745, -6.394, 5.5], [-1.581, -6.393, 5.5], [-3.163, -3.653, 5.5], [0.001, -3.653, 5.5], [0.001, -9.134, 5.5], [-4.745, -11.874, 5.5], [-1.583, -10.046, 5.5], [-3.165, -7.306, 5.5], [-0.001, -7.306, 5.5], [-1.583, -4.566, 5.5], [-4.746, -10.046, 5.5], [-0.001, -1.826, 5.5], [-4.747, -4.566, 5.5], [-3.164, -10.96, 7.142], [-4.746, -8.22, 7.142], [-1.582, -8.22, 7.142], [-3.164, -5.48, 7.142], [0.0, -5.48, 7.142], [-1.582, -2.74, 7.142], [-4.746, -13.7, 7.142], [-3.164, -9.134, 8.954], [-4.746, -6.394, 8.954], [-1.582, -6.393, 8.954], [-3.164, -3.653, 8.954], [0.0, -3.653, 8.954], [0.0, -9.134, 8.954], [-4.746, -11.874, 8.954], [-1.582, -10.047, 8.954], [-3.164, -7.307, 8.954], [0.0, -7.307, 8.954], [-1.582, -4.567, 8.954], [-4.746, -10.047, 8.954], [0.0, -1.827, 8.954], [-4.746, -4.567, 8.954], [-3.162, -10.956, 10.731], [-4.743, -8.219, 10.73], [-1.582, -8.219, 10.738], [-3.162, -5.481, 10.729], [-0.001, -5.481, 10.73], [-1.584, -2.735, 10.732], [-0.004, 0.001, 10.731], [-3.156, -9.135, 12.526], [-4.748, -6.396, 12.509], [-1.586, -6.4, 12.525], [-3.157, -3.648, 12.514], [0.001, -3.65, 12.498], [-0.002, -9.125, 12.531], [-4.751, -11.866, 12.51], [-1.574, -10.04, 12.53], [-3.161, -7.313, 12.523], [-0.008, -7.304, 12.529], [-1.586, -4.565, 12.509], [-4.741, -10.047, 12.513], [0.001, -1.817, 12.513], [-4.745, -4.562, 12.494], [-3.141, -10.995, 14.239], [-4.761, -8.248, 14.236], [-1.596, -8.231, 14.319], [-3.2, -5.483, 14.217], [-0.026, -5.439, 14.229], [-1.525, -2.74, 14.246], [1.609, -8.166, 14.228], [-5.583, -12.01, 16.698], [-6.242, -9.101, 16.655], [-5.327, -14.752, 16.707], [-3.657, -9.722, 16.682], [-3.981, -7.062, 16.68], [-3.068, -12.752, 16.631], [-7.783, -13.585, 17.162], [-8.163, -10.894, 16.672], [-7.572, -16.316, 16.721], [-6.174, -13.319, 19.176], [-6.756, -10.571, 19.039], [-5.705, -16.073, 19.056], [-4.129, -11.489, 19.005], [-4.663, -8.746, 19.048], [-3.592, -14.239, 19.007], [-8.375, -15.177, 19.163], [-8.898, -12.35, 19.164], [-7.817, -17.874, 19.017], [-6.762, -14.837, 21.419], [-7.289, -12.096, 21.419], [-7.817, -9.356, 21.419], [-4.653, -13.01, 21.419], [-5.18, -10.27, 21.419], [-5.707, -7.53, 21.419], [-2.544, -11.183, 21.419], [-3.071, -8.443, 21.419], [-3.598, -5.703, 21.419], [-5.707, -11.792, 23.722], [-6.235, -9.052, 23.722], [-5.18, -14.532, 23.722], [-3.598, -9.965, 23.722], [-4.126, -7.225, 23.722], [-3.071, -12.705, 23.722], [-7.817, -13.619, 23.722], [-8.344, -10.879, 23.722], [-7.289, -16.359, 23.722]]}, "structure_relaxed_by_DFT": {"cell_angstrom": [[-6.328, -5.48, 0.0], [1.582, -8.22, 0.0], [0.0, 0.0, 29.222]], "elements": ["B", "B", "B", "B", "B", "B", "B", "B", "B", "B", "B", "B", "B", "B", "Zr", "Zr", "Zr", "Zr", "Zr", "Zr", "Zr", "B", "B", "B", "B", "B", "B", "B", "B", "B", "B", "B", "B", "B", "B", "Zr", "Zr", "Zr", "Zr", "Zr", "Zr", "Zr", "B", "B", "B", "B", "B", "B", "B", "B", "B", "B", "B", "B", "B", "B", "Zr", "Zr", "Zr", "Zr", "Zr", "Zr", "Zr", "Al", "Al", "Al", "Al", "Al", "Al", "Al", "Al", "Al", "Al", "Al", "Al", "Al", "Al", "Al", "Al", "Al", "Al", "Al", "Al", "Al", "Al", "Al", "Al", "Al", "Al", "Al", "Al", "Al", "Al", "Al", "Al", "Al", "Al", "Al", "Al"], "positions_angstrom": [[-3.163, -9.134, 5.5], [-4.745, -6.394, 5.5], [-1.581, -6.393, 5.5], [-3.163, -3.653, 5.5], [0.001, -3.653, 5.5], [0.001, -9.134, 5.5], [-4.745, -11.874, 5.5], [-1.583, -10.046, 5.5], [-3.165, -7.306, 5.5], [-0.001, -7.306, 5.5], [-1.583, -4.566, 5.5], [-4.746, -10.046, 5.5], [-0.001, -1.826, 5.5], [-4.747, -4.566, 5.5], [-3.164, -10.96, 7.142], [-4.746, -8.22, 7.142], [-1.582, -8.22, 7.142], [-3.164, -5.48, 7.142], [0.0, -5.48, 7.142], [-1.582, -2.74, 7.142], [-4.746, -13.7, 7.142], [-3.164, -9.134, 8.954], [-4.746, -6.394, 8.954], [-1.582, -6.393, 8.954], [-3.164, -3.653, 8.954], [0.0, -3.653, 8.954], [0.0, -9.134, 8.954], [-4.746, -11.874, 8.954], [-1.582, -10.047, 8.954], [-3.164, -7.307, 8.954], [0.0, -7.307, 8.954], [-1.582, -4.567, 8.954], [-4.746, -10.047, 8.954], [0.0, -1.827, 8.954], [-4.746, -4.567, 8.954], [-3.159, -10.955, 10.734], [-4.741, -8.219, 10.734], [-1.579, -8.219, 10.744], [-3.16, -5.481, 10.734], [0.001, -5.481, 10.734], [-1.58, -2.735, 10.735], [-0.002, 0.002, 10.734], [-3.151, -9.13, 12.519], [-4.742, -6.394, 12.501], [-1.58, -6.399, 12.518], [-3.155, -3.647, 12.503], [0.004, -3.649, 12.488], [-0.0, -9.124, 12.52], [-4.745, -11.868, 12.5], [-1.572, -10.035, 12.52], [-3.154, -7.311, 12.517], [-0.004, -7.303, 12.52], [-1.579, -4.565, 12.501], [-4.736, -10.044, 12.504], [0.003, -1.818, 12.504], [-4.74, -4.562, 12.484], [-3.143, -10.985, 14.203], [-4.756, -8.238, 14.206], [-1.581, -8.217, 14.329], [-3.187, -5.476, 14.194], [-0.007, -5.443, 14.204], [-1.542, -2.74, 14.211], [1.608, -8.184, 14.2], [-5.642, -12.054, 16.689], [-6.277, -9.1, 16.631], [-5.349, -14.762, 16.688], [-3.712, -9.784, 16.678], [-3.996, -7.085, 16.674], [-3.105, -12.766, 16.616], [-7.832, -13.641, 17.176], [-8.167, -10.936, 16.663], [-7.581, -16.351, 16.702], [-6.204, -13.332, 19.198], [-6.77, -10.574, 19.075], [-5.71, -16.076, 19.093], [-4.152, -11.508, 19.06], [-4.672, -8.763, 19.084], [-3.599, -14.252, 19.062], [-8.383, -15.192, 19.205], [-8.895, -12.372, 19.204], [-7.826, -17.883, 19.063], [-6.766, -14.834, 21.464], [-7.293, -12.094, 21.464], [-7.821, -9.354, 21.464], [-4.657, -13.008, 21.464], [-5.184, -10.268, 21.464], [-5.711, -7.528, 21.464], [-2.548, -11.181, 21.464], [-3.075, -8.441, 21.464], [-3.602, -5.701, 21.464], [-5.711, -11.79, 23.767], [-6.239, -9.05, 23.767], [-5.184, -14.53, 23.767], [-3.602, -9.963, 23.767], [-4.13, -7.223, 23.767], [-3.075, -12.703, 23.767], [-7.821, -13.616, 23.767], [-8.348, -10.876, 23.767], [-7.293, -16.356, 23.767]]}, "work_of_adhesion_is_capped": "The calculated work to part is larger than the metal's own work of cohesion, so the work of adhesion is the latter. The work to part is the interface's, and a margin of under about 0.1 J/m² doesn't settle which would break first.", "run_times": ["search of a film's placings with PET-MAD (99 atoms): 49 s on 16 vCPUs (Intel Xeon).", "r²SCAN+rVV10 relaxation of a slab, 5 runs (36 to 99 atoms): 20 to 136 s each on 16 vCPUs (AMD EPYC, Intel Xeon)."]}